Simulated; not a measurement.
{"formula": "K2VSe3", "space_group": "P-1", "property": "refractive index and optical absorption", "method": {"name": "r²SCAN+rVV10 by independent particles, moved to HSE06's gap, without excitons, local fields, phonons or spin–orbit coupling", "program": "dft", "known_error": "We have no test on magnets, and in our tests on 54 other crystals with direct gaps over 1.2 eV, it missed the refractive index measured below the gap by 3% on average."}, "notes": ["HSE06 can open a false gap in a magnetic chalcogenide, pnictide or intermetallic compound of V, Cr, Fe, Co or Ni that is really a metal, or make a real gap far too wide: in one of our tests three times the measured one.", "The onsets share the error of HSE06's gap. In our tests on 44 magnetic insulators of 3d metals, HSE06 missed the measured gap, mostly an edge of absorption, by 0.7 eV on average, and was usually too wide.", "The remaining notes are on the crystal's structure and ground state.", "Without a U, the gap in r²SCAN+rVV10 of a compound with moments on an open d shell can be several times too narrow.", "r²SCAN+rVV10 can choose the wrong magnetic order, or give one to a crystal that really has none."], "caution": "Some of these results are doubtful; see the notes after them.", "values": {"refractive_index_at_long_wavelengths": 2.21, "electronic_permittivity": 4.9, "refractive_index_at_589_nm": 2.48, "refractive_index_at_589_nm_by_polarisation": {"at 13° from a": 2.2, "at 35° from b": 2.46, "at 28° from c": 2.75}, "birefringence_at_long_wavelengths": 0.31, "birefringence_at_589_nm": 0.549, "abbe_number": null, "onset_of_direct_absorption_at_1_per_μm_eV": 2.19, "onset_above_band_gap_eV": 0.05, "onset_of_direct_absorption_at_10_per_μm_eV": 2.82, "direct_absorption_at_589_nm_per_μm": 0, "efficiency_of_an_ideal_solar_cell_0.5_μm_thick_by_direct_absorption_percent": 16.3}, "structure": {"cell": {"a": 6.907, "b": 7.275, "c": 8.442, "alpha": 73.62, "beta": 69.58, "gamma": 67.15}, "sites": [["K", "2i", 0.0879, 0.1886, 0.1395], ["K", "2i", 0.3556, 0.5471, 0.3106], ["V", "2i", 0.373, 0.0521, 0.6718], ["Se", "2i", 0.151, 0.3691, 0.722], ["Se", "2i", 0.2743, 0.9336, 0.4866], ["Se", "2i", 0.3889, 0.8196, 0.9153]], "relaxed_in": "r²SCAN+rVV10", "starting_structure": "a calculated one from the Open Quantum Materials Database"}, "ground_state": {"method": "r²SCAN+rVV10", "program": "dft", "energy_above_hull_meV_per_atom": 11, "magnetic_order": "antiferromagnetic"}, "notes_on_the_results": {"notes": ["Every transition is moved up by 1.26 eV, which makes the least direct gap 2.19 eV, as in HSE06. The band gap in HSE06 is 2.13 eV, and without phonons nothing is absorbed between the two.", "The transition across r²SCAN+rVV10's least direct gap is weak: its Kane energy 2|p|²/m is 0.06 eV, as a mean over polarisations. The first transition at that point whose mean Kane energy is 1 eV or more lies 1.67 eV higher.", "The polarisations' onsets lie close together: their spread, from where one reaches 1 per μm to where all do, is 0.07 eV.", "Up to 9 eV, the mean ε₂, smoothed by 0.1 eV, has peaks of 0.56 at 2.3 eV, 2.9 at 3.2 eV, 7.6 at 4.0 eV and 4.6 at 4.7 eV.", "The mean index rises by 0.2377 from 656 to 486 nm, for an Abbe number of 6.2, which doesn't count, since the crystal absorbs at or near those wavelengths.", "Sunlight (AM1.5G) offers 11.8 mA/cm² above the band gap of 2.13 eV, of which a film 500 nm thick on a mirror, with no reflection at its front, absorbs 9.7 by direct transitions. With only the radiative loss of a perfect absorber with that gap, a film's efficiency would be 16.3%. That is as uncertain as the absorption near the edge.", "The shift exceeds the gap that it corrects, so the strength of the absorption near the edge is uncertain. Where that absorption is strong, the index is uncertain too, even at long wavelengths. In a magnet one shift for all transitions is crude, and those within an ion's own shell, which colour many such crystals, are missing."]}, "run_times": {"this_property": ["HSE06 single point with band energies (24 atoms, 12 k-points, bands at 6 k-points, spin-polarised): 42 s on 32 vCPUs (AMD EPYC).", "r²SCAN+rVV10 single point with independent-particle optics (24 atoms, 60 k-points, 30-point k-mesh for the optics, 304 bands, k·p interpolation between the k-points, spin-polarised): 2.5 min on 16 vCPUs (AMD EPYC).", "r²SCAN+rVV10 single point with independent-particle optics (24 atoms, 60 k-points, 1 k-point for the optics, 58 empty bands, spin-polarised): 3.5 min on 16 vCPUs (AMD EPYC).", "Together these used 2.0 vCPU-hours."]}}